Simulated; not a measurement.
{"formula": "NiTiTe2", "space_group": "Cmce", "property": "relaxed structure and formation energy", "method": {"name": "r²SCAN+rVV10", "program": "dft", "known_error": "On layered crystals in our tests, it missed measured formation enthalpies by 0.08 eV per atom and volumes by 1.9% on average. Its competing phases and elements may have used any of our builds. Put on one zero, their energies agreed within 0.13 meV per atom in nine of ten, but about one magnetic run in fifty ended in another state."}, "notes": ["A learned potential took the relaxation's first steps, and DFT finished it. No distortion of lower symmetry was looked for, except any that an order of spins or orbitals brings, so the crystal may be unstable against one.", "The values with spin–orbit coupling rest on a further run, with no atom moved. All the others leave it out.", "The hull is built from a list of measured and predicted phases of these elements, in the same method. Most of those were relaxed by a learned potential and then loosely by DFT, which in a few left the potential's cell as it was.", "In our tests the cohesive energies of 22 transition metals missed by 0.4 eV per atom on average, and a compound carries its elements' errors in proportion.", "The states at the Fermi level are averaged over about 0.1 eV.", "A label such as Te1 counts that element's sites, in the structure's order."], "values": {"formation_energy_eV_per_atom": -0.672, "energy_above_hull_meV_per_atom": 0, "cohesive_energy_eV_per_atom": 4.38, "band_gap_eV": 0.0, "states_at_fermi_level_per_eV_per_atom": 0.26, "unenhanced_sommerfeld_coefficient_mJ_per_K2_per_mol_of_atoms": 0.61, "density_g_per_cm3": 6.63, "volume_Å3_per_atom": 22.67, "magnetic_order": "none", "formation_energy_with_spin_orbit_eV_per_atom": -0.666, "band_gap_with_spin_orbit_eV": 0.0, "states_at_fermi_level_with_spin_orbit_per_eV_per_atom": 0.26, "dimensions_of_bonding": 2, "is_polar": false, "nearest_neighbours_Å": {"Ni–Ni": 2.48, "Ni–Te": 2.52, "Ni–Ti": 2.55}, "neighbours": {"Ni": "1 Ni at 2.48 Å, 4 Te (3 at 2.52 and 1 at 2.58 Å) and 4 Ti (2 at 2.55 and 2 at 2.98 Å) [NiTe₄ tetrahedron, angles 97 to 122°]", "Ti": "4 Ni (2 at 2.55 and 2 at 2.98 Å), 6 Te (2 at 2.78, 2 at 2.80 and 2 at 3.16 Å) and 3 Ti (2 at 3.23 and 1 at 3.36 Å)", "Te1": "2 Ni at 2.52 Å (112° apart) and 2 Ti at 2.80 Å", "Te2": "2 Ni at 2.52 and 2.58 Å and 4 Ti (2 at 2.78 and 2 at 3.16 Å)"}, "lowest_mixture_of_other_formulas": [{"formula": "TiTe2", "space_group": "P-3m1", "share_of_atoms": 0.429, "formation_energy_eV_per_atom": -0.83, "structure_is_from": "the Materials Project"}, {"formula": "Ni2TiTe3", "space_group": "P2_1/m", "share_of_atoms": 0.429, "formation_energy_eV_per_atom": -0.513, "structure_is_from": "Alexandria"}, {"formula": "TiNi3", "space_group": "P6_3/mmc", "share_of_atoms": 0.143, "formation_energy_eV_per_atom": -0.47, "structure_is_from": "the Materials Project"}], "energy_above_that_mixture_meV_per_atom": -29}, "structure": {"cell": {"a": 7.827, "b": 14.543, "c": 6.373}, "sites": [["Ni", "8f", 0, 0.0596, 0.1387], ["Ti", "8d", 0.2851, 0, 0], ["Te", "8e", 0.25, 0.157, 0.25], ["Te", "8f", 0, 0.1067, 0.7478]], "relaxed_in": "r²SCAN+rVV10", "before_relaxation": {"source": "a calculated one from the Alexandria database", "space_group": "Cmce", "cell": {"a": 7.889, "b": 15.157, "c": 6.41}, "sites": [["Ni", "8f", 0, 0.0567, 0.142], ["Ti", "8d", 0.287, 0, 0], ["Te", "8e", 0.25, 0.1517, 0.25], ["Te", "8f", 0, 0.1046, 0.748]]}}, "notes_on_the_results": {"notes": ["Through its 4 Te, Ni shares faces with 2 Ti, edges with 1 Ni and 2 Ti, and corners with 2 Ni (Ni–Te–Ni 112°) and 2 Ti. Through its 6 Te, Ti shares faces with 2 Ni and 2 Ti, edges with 2 Ni and 2 Ti, and corners with 2 Ni and 4 Ti (Ti–Te–Ti 116°).", "The strongest bonds, judged by their lengths, form layers, and the shortest contact between those is Te–Te at 3.95 Å.", "The formation energy is relative to ferromagnetic fcc Ni, ω-Ti (lower in r²SCAN+rVV10 than its usual form) and trigonal Te.", "Another structure of this formula, one from OQMD in space group Pmna, lies 1 meV per atom above the crystal, which counts as a tie, and has nearly the same volume.", "No lower state came from starting with parallel or opposed spins. The first, coarse run had moments, which died in the relaxation.", "It has no gap, as the valence and conduction bands overlap, by at least 0.37 eV.", "With spin–orbit coupling it has no gap, as the valence and conduction bands overlap by at least 0.25 eV. Without it there is none, as they overlap by at least 0.37 eV. The two overlaps come from different k-points, so a change in them needn't all be the coupling's."]}, "run_times": {"relaxation_and_ground_state": ["The learned potential PET-OMat, first guess at the structure, which DFT may not use (16 atoms): 10 s on 4 vCPUs (Intel Xeon).", "r²SCAN+rVV10 single point, 3 runs (16 atoms): from 28 s (96 k-points, light settings) to 42 s (36 k-points, spin-polarised) on 4 vCPUs (Intel Xeon), summing to 1.7 min.", "r²SCAN+rVV10 single point, 14 runs (light settings): from 7 s (16 atoms, 90 k-points, spin-polarised) to 1.8 min (32 atoms, 64 k-points, spin-polarised) on 16 vCPUs, summing to 7.7 min.", "r²SCAN+rVV10 relaxation, 3 runs (16 atoms): from 27 s (240 k-points, 2 steps) to 40 s (120 k-points, spin-polarised, 8 steps) on 16 vCPUs (Intel Xeon), summing to 1.8 min.", "r²SCAN+rVV10 single point with band energies, 4 runs (16 atoms, 120 k-points): from 6 s (bands at 17 k-points) to 27 s (bands at 37 k-points) on 16 vCPUs, summing to 67 s.", "r²SCAN+rVV10 single point with density of states (16 atoms, 48 k-points, 384-point k-mesh for the density of states): 8 s on 16 vCPUs (AMD EPYC).", "r²SCAN+rVV10+SOC single point with density of states (16 atoms, 48 k-points, 384-point k-mesh for the density of states): 29 s on 16 vCPUs (AMD EPYC).", "r²SCAN+rVV10+SOC single point with band energies (16 atoms, 48 k-points, bands at 13 k-points): 43 s on 16 vCPUs (Intel Xeon).", "Together these used 3.3 vCPU-hours."]}}